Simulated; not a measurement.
{"formula": "CaWB4", "space_group": "Pbam", "property": "plasma frequency and Fermi velocity", "method": {"name": "r²SCAN", "program": "The DFT code and BoltzTraP2 26.3.1", "known_error": "In our tests on 28 metals, its plasma frequencies missed the measured ones by 13% in the median and were mostly too high, most of all in the magnets Fe and FeSn, at 1.7 and 2.6 times the measured."}, "notes": ["BoltzTraP2 interpolated the bands from 6996 irreducible k-points. The sums over the Fermi surface are at 300 K, without spin–orbit coupling. The plasma frequency is Drude's, unscreened. All electrons are taken to have one mean free path λ, which isn't calculated. Correlations that make electrons heavier are left out."], "caution": "Some of these results are doubtful; see the notes after them.", "structure": {"cell": {"a": 6.15, "b": 11.89, "c": 3.455}, "sites": [["Ca", "4g", 0.1248, 0.1509, 0], ["W", "4g", 0.1296, 0.4149, 0], ["B", "4h", 0.0232, 0.6936, 0.5], ["B", "4h", 0.1166, 0.5481, 0.5], ["B", "4h", 0.1328, 0.9683, 0.5], ["B", "4h", 0.209, 0.8137, 0.5]], "relaxed_in": "r²SCAN", "starting_structure": "a calculated one from the Alexandria database"}, "values": {"plasma_frequency_eV": 0.96, "rms_fermi_velocity_1e5_m_per_s": 2.31, "resistivity_times_mean_free_path_1e-16_ohm_m2": 139, "lowest_plasma_frequency_eV": 0.87, "highest_plasma_frequency_eV": 1.12, "resistivity_times_mean_free_path_along_best_axis_1e-16_ohm_m2": 110, "resistivity_times_mean_free_path_along_worst_axis_1e-16_ohm_m2": 159}, "ground_state": {"method": "r²SCAN", "program": "dft", "energy_above_hull_meV_per_atom": 49, "magnetic_order": "none"}, "notes_on_the_results": {"notes": ["The plasma frequency is 1.12 eV along c, 0.88 along b and 0.87 along a, with a root mean square of 0.96. On their own k-mesh, these sums have 0.070 states per eV and atom at the Fermi level.", "The resistivity times λ is 110 × 10⁻¹⁶ Ω m² along c, 158 along a and 159 along b, with a harmonic mean of 139.", "In this method it has few carriers, whose number rests on a slight overlap of the bands, so these figures are only rough.", "The remaining notes are on the crystal's structure and ground state.", "The ground state's bands, in r²SCAN, touch or overlap only slightly, and that functional can close a real gap."]}, "run_times": {"this_property": ["r²SCAN single point with band energies, 16 runs (24 atoms, 180 k-points): from 11 s (bands at 320 k-points) to 2.0 min (bands at 1,399 k-points) on 16 vCPUs, summing to 12 min.", "BoltzTraP2, band interpolation and Boltzmann transport, 5 runs (24 atoms, 6 bands): from 3 s (64 irreducible k-points) to 42 s (2,508 irreducible k-points) on 4 vCPUs (AMD EPYC), summing to 58 s.", "BoltzTraP2, band interpolation and Boltzmann transport (24 atoms, 6 bands, 6,996 irreducible k-points): 2.6 min on 32 vCPUs (Intel Xeon).", "Together these used 4.7 vCPU-hours."]}}